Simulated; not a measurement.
{"formula": "Cr2GaC", "space_group": "P6_3/mmc", "property": "a first look at the mean thermal expansion and, from orthorhombic up, each axis's", "method": {"name": "quasi-harmonic phonons in a learned potential, starting from the crystal as relaxed in r²SCAN", "program": "the learned potential PET-OMat", "settings": {"potential": "PET-OMat"}, "run_in": "PET-OMat", "by_quantity": ["bulk modulus: PET-OMat, Reuss's bound at 300 K, on a structure that the potential relaxed and DFT didn't", "Grüneisen parameter: PET-OMat, quasi-harmonic to first order, on a structure that the potential relaxed and DFT didn't, at 300 K", "heat capacity: PET-OMat, quasi-harmonic to first order, at constant pressure, on a structure that the potential relaxed and DFT didn't, at 300 K", "linear thermal expansion: PET-OMat, quasi-harmonic to first order, on a structure that the potential relaxed and DFT didn't, at 300 K; a mean over directions", "mean linear thermal expansion: PET-OMat, quasi-harmonic to first order, on a structure that the potential relaxed and DFT didn't; a mean over directions"], "in_general": "The potential, not DFT, relaxes the crystal, whose phonons are calculated with it pulled and pushed. Grüneisen's relation gives the expansion, at the volume of 0 K. A potential's phonons can change erratically with strain. Which axis expands most is often wrong. The potential gives the forces and stresses. Our own scripts relax the crystal and take its compliance and force constants by finite differences, phonopy interpolates those, and the scripts sum over the modes.", "caveats": ["This first-order formula was chosen here over the full quasi-harmonic one because it matched measured expansions better, and this crystal may have been among those compared."]}, "structure": {"cell": {"a": 2.963, "c": 12.474}, "sites": [["Cr", "4f", "1/3", "2/3", 0.5834], ["Ga", "2c", "1/3", "2/3", 0.25], ["C", "2a", 0, 0, 0]], "relaxed_in": "r²SCAN", "starting_structure": "a calculated one from the Materials Project"}, "values": {"mean_linear_thermal_expansion_at_300_K_by_a_learned_potential_in_10⁻⁶/K": 10.0, "mean_linear_thermal_expansion_from_300_to_1000_K_by_a_learned_potential_in_10⁻⁶/K": 11.4, "mean_Grüneisen_parameter_at_300_K_by_a_learned_potential": 1.56, "thermal_pressure_coefficient_at_300_K_by_a_learned_potential_in_MPa/K": 4.61, "Reuss_bulk_modulus_at_300_K_by_a_learned_potential_in_GPa": "146.4 (and 162.4 at 0 K without vibrations)", "heat_capacity_at_constant_pressure_at_300_K_by_a_learned_potential_in_J/(K·mol_of_atoms)": 20.3, "thermal_expansion_along_a_at_300_K_by_a_learned_potential_in_10⁻⁶/K": 11.2, "thermal_expansion_along_b_at_300_K_by_a_learned_potential_in_10⁻⁶/K": 11.2, "thermal_expansion_along_c_at_300_K_by_a_learned_potential_in_10⁻⁶/K": 7.8}, "notes_on_the_results": {"notes": ["Thermal expansion, quasi-harmonic to first order, in the learned potential PET-OMat, which learned PBE. The potential itself relaxed the crystal, to 11.19 Å³ per atom, and every value here is for that structure, which DFT didn't relax. The phonons are on a dense mesh, with the crystal pulled and pushed a little. The axes are those of its cell in P6_3/mmc, with a = 2.88 and c = 12.45 Å. The values along them are very unsure: the length of our pulls alone can part two equivalent directions by 10 × 10⁻⁶/K, as it did when hcp Zr was treated as orthorhombic. It leaves out electrons, spins, defects, melting and other changes of phase, and any anharmonicity beyond the modes' shift with strain. PET-OMat takes no spins as input, and learned mostly from parallel ones.", "At 300 K the mean linear coefficient is 10.0 × 10⁻⁶/K: 11.2 across c and 7.8 along c. The mean coefficient is 5.0 at 100 K, 8.5 at 200 K, 10.8 at 400 K, 11.2 at 500 K, 11.6 at 700 K, 11.9 at 1000 K and 12.0 at 1300 K, and averages 11.4 from 300 to 1000 K. The modes and the stiffness are kept as at 0 K, so a real crystal's coefficient usually rises further when hot.", "At 300 K the coefficient is the mean Grüneisen parameter, 1.56, times the heat capacity, 2.95 J/(K cm³), over three times the bulk modulus, 153.1 GPa by Reuss's bound, all at the volume that zero-point motion gives at 0 K. The first two multiply to the thermal pressure coefficient, by which the pressure rises at fixed volume: 4.61 MPa/K.", "The lowest third of the modes, at 146 cm⁻¹ on average and with 66% of their kinetic energy on Ga, have a Grüneisen parameter of 1.65, and add 4.2 × 10⁻⁶/K to the mean coefficient. For the middle third (251 cm⁻¹, 88% on Cr) those are 1.65 and 3.9, and for the highest (565 cm⁻¹, 69% on C) 1.27 and 1.9.", "If the cell were held, the thermal pressure would grow by 4.66 across c and 4.46 along c, in MPa/K. The compliances that turn that into strain, at the volume of 0 K, are S₁₁ + S₁₂ = 3.70, S₁₃ = −1.36 and S₃₃ = 4.58 per TPa.", "Zero-point motion changes the static crystal's volume by +0.76%, and warming to 300 K by a further +0.55%. That takes the bulk modulus from the static crystal's 162.4 GPa to 146.4. The heat capacity at 300 K is 20.0 J/(K·mol of atoms) at constant volume, and 20.3 at constant pressure."], "on_the_method": {"caveats": ["The phonons are on a dense mesh, with the crystal pulled and pushed a little. The axes are those of its cell in P6_3/mmc, with a = 2.88 and c = 12.45 Å. The values along them are very unsure: the length of our pulls alone can part two equivalent directions by 10 × 10⁻⁶/K, as it did when hcp Zr was treated as orthorhombic. It leaves out electrons, spins, defects, melting and other changes of phase, and any anharmonicity beyond the modes' shift with strain."]}}, "run_times": {"this_calculation": ["The learned potential PET-OMat, relaxation (8 atoms): 16 s on 4 vCPUs (AMD EPYC).", "The learned potential PET-OMat, relaxation, and quasi-harmonic phonons in supercells (8-atom unit cell): 3.1 min on 4 vCPUs (AMD EPYC).", "Together these used 14 vCPU-minutes."]}}